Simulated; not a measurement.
{"formula": "WPt2Au", "space_group": "P4/mmm", "property": "Bader charges", "method": {"name": "r²SCAN, with Bader's analysis of the density", "program": "our DFT code", "known_error": "In our tests on over 100 crystals, our DFT code's and VASP's mean charges of an element differed by 0.01 e in the median, and by about 0.3 e at most, in perchlorates, where our DFT code's match a calculation with all the electrons."}, "notes": ["A Bader charge is not an oxidation state: in a salt it's usually smaller, and in an alloy it also counts how the atoms share the space.", "Our own script averages the atoms' charges, and gives any maximum of the density on a bond between two like atoms of a non-metal or metalloid to those atoms.", "Electrons between the atoms, as in an electride, count as an atom's unless the density has a maximum there.", "The values leave out spin–orbit coupling."], "values": {"mean_charges_e": {"W": 1.11, "Pt": -0.52, "Au": -0.08}, "mean_basin_volumes_Å3": {"W": 12.8, "Pt": 16.9, "Au": 17.1}}, "structure": {"cell": {"a": 2.815, "c": 8.018}, "sites": [["W", "1a", 0, 0, 0], ["Pt", "2h", 0.5, 0.5, 0.2309], ["Au", "1b", 0, 0, 0.5]], "relaxed_in": "r²SCAN", "starting_structure": "a calculated one from the Alexandria database"}, "ground_state": {"method": "r²SCAN", "program": "our DFT code", "energy_above_hull_meV_per_atom": 49, "magnetic_order": "none"}, "run_times": {"this_property": ["Our DFT code, r²SCAN single point with Bader charges (4 atoms, 3,380 k-points): 21 s on 4 vCPUs (AMD EPYC)."]}}